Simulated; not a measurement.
{"formula": "Nb5W4Rh", "space_group": "P4/mmm", "property": "Bader charges", "method": {"name": "r²SCAN, with Bader's analysis of the density", "program": "our DFT code", "known_error": "In our tests on over 100 crystals, our DFT code's and VASP's mean charges of an element differed by 0.01 e in the median, and by about 0.3 e at most, in perchlorates, where our DFT code's match a calculation with all the electrons."}, "notes": ["Sites are numbered by element in the order of the structure's list, and are given only where an element's atoms differ by 0.05 e or more.", "A Bader charge is not an oxidation state: in a salt it's usually smaller, and in an alloy it also counts how the atoms share the space.", "Our own script averages the atoms' charges, and gives any maximum of the density on a bond between two like atoms of a non-metal or metalloid to those atoms.", "Electrons between the atoms, as in an electride, count as an atom's unless the density has a maximum there.", "The values leave out spin–orbit coupling."], "structure": {"cell": {"a": 3.228, "c": 16.021}, "sites": [["Nb", "1a", 0, 0, 0], ["Nb", "2g", 0, 0, 0.2023], ["Nb", "2g", 0, 0, 0.4003], ["W", "2h", 0.5, 0.5, 0.1003], ["W", "2h", 0.5, 0.5, 0.3033], ["Rh", "1d", 0.5, 0.5, 0.5]], "relaxed_in": "r²SCAN", "starting_structure": "a calculated one from the Alexandria database"}, "values": {"mean_charges_e": {"Nb": 0.8, "W": -0.7, "Rh": -1.2}, "charges_of_unlike_sites_e": {"Nb1": 0.69, "Nb2": 0.72, "Nb3": 0.93}, "mean_basin_volumes_Å3": {"Nb": 14.2, "W": 19.2, "Rh": 19.1}}, "ground_state": {"method": "r²SCAN", "program": "our DFT code", "energy_above_hull_meV_per_atom": 54, "magnetic_order": "none"}, "run_times": {"this_property": ["Our DFT code, r²SCAN single point with Bader charges (10 atoms, 512 k-points): 34 s on 4 vCPUs (AMD EPYC)."]}}